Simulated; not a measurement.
{"formula": "ScAlN2", "space_group": "Pmc2_1", "property": "piezoelectric response", "method": {"name": "r²SCAN, from the Berry phases and stresses of strained cells, the Born charges and the vibrations at Γ, at 0 K", "program": "dft", "known_error": "In our tests of r²SCAN on three crystals like wurtzite, d₃₃ was 2 to 20% from the measured one, and a soft crystal's coefficients, or those whose electrons' and atoms' parts largely cancel, can be much further off."}, "notes": ["The coefficients are the independent ones of one domain, in Voigt's notation, with x along a and y in the plane of a and b. e is for a held strain, and d for a free crystal.", "The remaining notes are on the crystal's structure and ground state.", "The gap in r²SCAN is typically 20 to 30% too narrow, by our tests."], "values": {"largest_longitudinal_e_C_per_m2": 3.2, "largest_longitudinal_d_pC_per_N": 70.4, "largest_shear_d_pC_per_N": 78.1, "size_of_hydrostatic_d_pC_per_N": 21.4, "largest_longitudinal_g_mV_m_per_N": 175, "largest_thickness_coupling_k2_percent": 34.1, "largest_shear_thickness_coupling_k2_percent": 50.3, "largest_clamped_film_e31f_C_per_m2": 4.33, "largest_harvesting_figure_GPa": 88.6, "e_C_per_m2": {"e15": 0.16, "e24": 0.18, "e31": 0.73, "e32": 0.88, "e33": -3.2}, "d_pC_per_N": {"d15": 1.6, "d24": 1.5, "d31": 18.3, "d32": 30.7, "d33": -70.4}, "elastic_constants_GPa": {"C11": 291, "C12": 139, "C13": 126, "C22": 301, "C23": 155, "C33": 146, "C44": 115, "C55": 96.4, "C66": 27.9}}, "structure": {"cell": {"a": 3.323, "b": 5.904, "c": 4.952}, "sites": [["Sc", "2a", 0, 0.1755, 0], ["Al", "2b", 0.5, 0.3403, 0.4814], ["N", "2a", 0, 0.1831, 0.5643], ["N", "2b", 0.5, 0.3594, 0.1015]], "relaxed_in": "r²SCAN", "starting_structure": "an ordered model of a disordered alloy, made by putting other elements into a structure from the Materials Project or the Crystallography Open Database and relaxing it with the learned potential PET-OMat"}, "ground_state": {"method": "r²SCAN", "program": "dft", "energy_above_hull_meV_per_atom": 197, "magnetic_order": "none"}, "notes_on_the_results": {"notes": ["The longitudinal e is largest in size along c, at −3.20 C/m². Of that, +0.44 comes from the electrons with the atoms held, and −3.64 from the atoms' shifts.", "A plate's most nearly longitudinal thickness vibration has a coupling k² of up to 34.1%, with the plate's normal along c. Along it, the static permittivity with the cell held is 15.4, and the stiffness against stretching is 146 GPa. A shear thickness vibration's k² is up to 50.3%, with the normal along (x, y, z) = (0.34, 0.51, 0.79). Its motion is along (x, y, z) = (−0.44, −0.56, 0.70), with an e of 1.72 C/m² in size and a stiffness at zero field of 24.5 GPa. The static permittivity along that normal is 13.4.", "In a film that its substrate holds in the plane, the transverse coefficient e₃₁,f, which is the charge on its faces for a stretch in the plane, is up to 4.33 C/m² in size, with the film's normal along (x, y, z) = (0.27, 0.00, 0.96). With that normal, e₃₁,f is +4.33 C/m² for a stretch along (x, y, z) = (0.00, 1.00, 0.00), against +2.97 for one across that. Of the +4.33, −0.77 comes from the electrons with the atoms held, and +5.10 from the atoms' shifts. The harvesting figure e₃₁,f²/ε is up to 88.6 GPa, with the normal along c, where e₃₁,f is 4.28 C/m² in size and the film's relative permittivity is 23.4.", "In size, the largest longitudinal d is 70.4 pC/N, along c. The largest voltage coefficient g of a plate with electrodes on its faces, which is d over the free crystal's permittivity, both along its normal, is 175 mV m/N, along c. The largest shear coefficient of any cut is 78.1 pC/N in size, with the field along (x, y, z) = (0.00, 0.57, 0.82), and the shear in a plane that contains the field. The hydrostatic coefficient, which is the polarisation that an equal pressure on all sides gives, is 21.4 pC/N in size. For a field along the polar axis, in whichever sense gives the larger result, the least of the three principal strain coefficients is −30.7 pC/N.", "The remaining notes are on the crystal's structure and ground state.", "Another structure of this formula, one from the Materials Project in space group Pna2_1, lies 20 meV per atom below the crystal."]}, "run_times": {"this_property": ["r²SCAN DFPT Γ-point phonons, permittivity and Born charges with their ground state (8 atoms, 90 k-points, further k-points of its own for the field's response): 10 s on 16 vCPUs (AMD EPYC).", "r²SCAN single point with Berry-phase polarisation, 7 runs (8 atoms, 200 k-points): 11 to 17 s each on 4 vCPUs (AMD EPYC), summing to 1.7 min.", "Together these used 9.3 vCPU-minutes."]}}